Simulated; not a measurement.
{"subject": "Diffusion of one Pt adatom on Pt(110)", "series": ["Adatoms on Pt(110), in which the adatom changes", "Pt adatoms on metals' fcc (110) faces, in which the substrate's metal changes", "Metals' own adatoms on metals' fcc (110) faces, in which the metal changes"], "substrate": "The cell has Pt₈₄ and one adatom, in 11.08 × 11.76 Å at 90°, and is 23.8 Å high. It was cut from the fcc crystal (a = 3.918 Å in PBEsol), with close-packed rows along x, and its lowest 36 atoms are held. The clean slab was relaxed in each semilocal method, also from one random shake, which found nothing lower by over 0.02 eV. No other reconstruction was tried, whatever the real face does.", "method": {"PBEsol": "Plane-wave PAW in the DFT code, with a cutoff of 420 eV (the middle of a smooth one), 3 × 3 k-points centred on Γ, Gaussian smearing of 0.15 eV extrapolated to zero, and a dipole correction. Sites and saddles were run without spin, unless a test of each found a lower magnetic state. Each site and saddle is converged to 0.03 eV/Å on DFT's own forces, and each saddle's DFT curvature along its path is negative or nearly zero, unless a doubt says otherwise. Forces had an SCF tolerance of 1e-6 eV an atom, which is looser than the default. Each energy had the default, and the program's search for lower electronic states. In a magnetic slab that search keeps the order of the slab's moments.", "r²SCAN+rVV10": "Converged in the same way at its own lattice constant (+0.2%), with a cutoff of 570 eV. Its points began at PBEsol's, and it had no search of its own for other sites or paths.", "RPBE": "Converged in the same way at its own lattice constant (+1.9%), with a cutoff of 420 eV. Its points began at PBEsol's, and it had no search of its own for other sites or paths.", "search": "The learned potential PET-MAD-S v1.6.0 and then PET-OMAD-S v1.0.0, corrected to this case's 28 PBEsol points, proposed the structures. From 9 unlike places it found 1 site and traced 2 paths between sites, and 2 exchanges with one surface atom, of which DFT followed the lowest if it came within about 0.6 eV of the hops. Every energy here is DFT's, but which sites a saddle joins, and the stability of each point in other directions, rest on that corrected potential.", "left_out": "The energies have no zero-point or thermal part, and no spin–orbit coupling. The cell is neutral, and the surface has no defects but those named."}, "known_errors": ["Against 87 measured barriers on flat faces, mostly of metals, r²SCAN+rVV10's median error is 26% (0.08 eV), more often too high than too low, which misses our mark of 20%. Between cases that share an adatom or a substrate and differ by over 0.1 eV, it has the right order in 169 of 186 pairs, with a mean error of 47% of the mean difference. The measurements have errors too, and those of different laboratories sometimes differ severalfold. On the 67 that all three have, the median errors are 25% in r²SCAN+rVV10, 26% in PBEsol and 19% in RPBE.", "Against 26 measured adsorption energies of metal atoms, nearly all on metals, r²SCAN+rVV10's median error is 26% (0.53 eV; always guessing the measured median gives 15%), and it binds too strongly in 21. That misses our mark of 10%.", "A harder search from other starts, begun on another potential, was made for 24 random cases of this sort. It changed none of 31 barriers by over 0.03 eV, and 2 more had a value in only one of the searches. Rearranged structures are only met by chance, and it met one over 0.1 eV below the usual search's lowest in 1 of those cases. In one its lowest site was 1.6 eV (20%) higher.", "In 15 random cases on flat metals, two more layers with a finer k-mesh and more vacuum changed barriers by a mean of 0.01 eV (2% of their mean size) and at most 0.03 eV, and adsorption energies by a mean of 0.04 eV (1% or less of their mean size) and at most 0.14 eV. In 1 case the larger cell gave no barrier. In one more the two cells' lowest sites were unlike structures, 2.8 eV apart.", "In 11 random cases on flat metals, a wider cell changed barriers by a mean of 0.01 eV (3% of their mean size) and at most 0.07 eV, and adsorption energies by a mean of 0.04 eV (1% of their mean size) and at most 0.11 eV. In one more the two cells' lowest sites were unlike structures, 1.1 eV apart."], "meanings": "An adsorption energy is from the clean slab and the free atom, and is negative where the atom binds. A barrier for hopping is the highest saddle on the lowest route that was found from the adatom's lowest site to a copy of it, less that site's energy. A structure counts as rearranged, and not as a site, if an atom of the slab has left its place, or if the adatom lies over 2 Å below where it would touch the slab from above (by covalent radii). In an exchange the adatom takes a surface atom's place, and that atom becomes the adatom. Its barrier also counts from the lowest site.", "doubts": ["Some of these results are doubtful; see the notes after them."], "energies_eV": {"barrier for hopping, in the easiest direction": {"PBEsol": 1.092, "r²SCAN+rVV10": 1.062, "RPBE": 0.925}, "barrier for hopping, in any other direction": {"PBEsol": 1.795, "r²SCAN+rVV10": 1.693, "RPBE": 1.379}, "barrier for exchange with a surface atom": {"PBEsol": 0.871, "r²SCAN+rVV10": 0.791, "RPBE": 0.744}, "adsorption energy": {"PBEsol": -6.182, "r²SCAN+rVV10": -5.866, "RPBE": -4.705}}, "agreement_between_methods": ["The barrier for hopping spans 0.167 eV among these 3 methods, or 16% of their mean size.", "The adsorption energy spans 1.477 eV among these 3 methods, or 26% of their mean size.", "Of the easiest hop and exchange, exchange is lower in PBEsol, r²SCAN+rVV10 and RPBE.", "They agree on the sign of each energy that more than one of them gives."], "rates_per_second": {"about": "At 25, 100, 250 and 400 °C, for crossing one copy of that saddle from the site that its barrier counts from, by transition-state theory with no tunnelling or recrossing. Every method takes PBEsol's prefactors, which treat the adatom alone, on a held slab, as a quantum harmonic oscillator. The prefactors haven't been checked against measurements, and an error of 0.1 eV in a barrier changes a rate 49-fold at 25 °C and 5.6-fold at 400 °C.", "hopping, in the easiest direction": {"prefactor": "2.2e12, 2.2e12, 2.2e12, 2.2e12 (from vibrations of 2.2, 3.5 and 3.9 THz at the site, and 3.3 and 4.1 THz across the saddle)", "PBEsol": "7.5e-7, 3.9e-3, 6.5e1, 1.4e4", "r²SCAN+rVV10": "2.4e-6, 9.8e-3, 1.3e2, 2.4e4", "RPBE": "5.0e-4, 7.0e-1, 2.7e3, 2.6e5", "fastest_over_slowest": "6.7e2, 1.8e2, 41, 18"}, "hopping, in any other direction": {"prefactor": "2.3e12, 2.3e12, 2.3e12, 2.3e12 (from vibrations of 2.2, 3.5 and 3.9 THz at the site, and 3.0 and 4.3 THz across the saddle)", "PBEsol": "1.1e-18, 1.3e-12, 1.2e-5, 8.5e-2", "r²SCAN+rVV10": "5.7e-17, 3.2e-11, 1.1e-4, 4.9e-1", "RPBE": "1.2e-11, 5.6e-7, 1.2e-1, 1.1e2", "fastest_over_slowest": "1.1e7, 4.2e5, 1.0e4, 1.3e3"}, "exchange with a surface atom": {"prefactor": "2.2e12, 2.2e12, 2.2e12, 2.2e12 (assumed to be that for hopping in the easiest direction, so these rates may be tenfold off or more)", "PBEsol": "4.1e-3, 3.7e0, 8.8e3, 6.5e5", "r²SCAN+rVV10": "9.2e-2, 4.5e1, 5.2e4, 2.6e6", "RPBE": "5.8e-1, 1.9e2, 1.5e5, 5.8e6", "fastest_over_slowest": "1.4e2, 52, 17, 8.9"}}, "routes_in_PBEsol": {"barrier for hopping, in the easiest direction": "The route runs along the close-packed rows. On the corrected potential the route has 1 move, of 2.8 Å, and advances by (2.8, 0.0) Å.", "barrier for hopping, in any other direction": "The route runs across the close-packed rows. On the corrected potential the route has 1 move, of 3.9 Å, and advances by (0.0, 3.9) Å.", "barrier for exchange with a surface atom": "On the corrected potential the Pt atom that is pushed out ends 4.8 Å from where the adatom was, across the close-packed rows."}, "sites_and_saddles_in_PBEsol": {"lowest site": {"place": "a hollow of the trough", "nearest_neighbours_A": "5 Pt at 2.62", "height_over_the_clean_slab's_outermost_atom_A": 1.23, "most_displaced_atom_of_the_slab": "Pt, by 0.24 Å", "adatom's_Bader_charge_e": -0.08, "adatom's_Hirshfeld_moment_muB": 0.0, "change_in_the_work_function_eV": 0.0, "atoms_around_the_adatom_A": "Pt 0.00 0.00 0.00; Pt 0.00 0.00 -2.62; Pt -1.39 -1.91 -1.15; Pt 1.39 -1.91 -1.15; Pt -1.39 1.91 -1.15; Pt 1.39 1.91 -1.15; Pt -2.79 0.00 -2.42; Pt 2.79 0.00 -2.42"}, "saddle of the hop in the easiest direction": {"energy_over_the_lowest_site_eV": 1.092, "place": "a long bridge, in the trough", "nearest_neighbours_A": "2 Pt at 2.47, 2 Pt at 2.86", "height_over_the_clean_slab's_outermost_atom_A": 1.34, "most_displaced_atom_of_the_slab": "Pt, by 0.16 Å", "adatom's_Bader_charge_e": -0.06, "adatom's_Hirshfeld_moment_muB": 0.0, "change_in_the_work_function_eV": -0.04, "adatom's_rough_share_of_the_motion_along_the_path": 0.93, "atoms_around_the_adatom_A": "Pt 0.00 0.00 0.00; Pt 0.00 -2.11 -1.29; Pt 0.00 2.11 -1.29; Pt -1.36 0.00 -2.52; Pt 1.36 0.00 -2.52; Pt 2.75 -1.97 -1.32; Pt -2.75 -1.97 -1.32; Pt 2.75 1.97 -1.32; Pt -2.76 1.97 -1.32"}, "saddle of the hop in another direction": {"energy_over_the_lowest_site_eV": 1.795, "place": "a short bridge, on a row", "nearest_neighbours_A": "1 Pt at 2.45, 1 Pt at 2.46", "height_over_the_clean_slab's_outermost_atom_A": 2.03, "most_displaced_atom_of_the_slab": "Pt, by 0.16 Å", "adatom's_Bader_charge_e": -0.1, "adatom's_Hirshfeld_moment_muB": 0.0, "change_in_the_work_function_eV": -0.13, "adatom's_rough_share_of_the_motion_along_the_path": 0.97, "atoms_around_the_adatom_A": "Pt 0.00 0.00 0.00; Pt -1.51 0.00 -1.94; Pt 1.51 0.00 -1.94; Pt 0.00 1.89 -3.16; Pt 0.00 -1.89 -3.16; Pt -1.37 3.89 -2.05; Pt 1.37 3.89 -2.05; Pt -1.37 -3.90 -2.05; Pt 1.37 -3.90 -2.05"}, "saddle of the exchange": {"energy_over_the_lowest_site_eV": 0.871, "nearest_neighbours_A": "2 Pt at 2.52, 1 Pt at 2.64, 1 Pt at 2.70, 1 Pt at 2.79", "height_over_the_clean_slab's_outermost_atom_A": 0.87, "most_displaced_atom_of_the_slab": "Pt, by 1.34 Å, with its neighbours 1 Pt at 2.52, 1 Pt at 2.55, 1 Pt at 2.67, 1 Pt at 2.69, 1 Pt at 2.78 Å", "adatom's_Bader_charge_e": -0.06, "adatom's_Hirshfeld_moment_muB": 0.0, "change_in_the_work_function_eV": 0.11, "adatom's_rough_share_of_the_motion_along_the_path": 0.4, "atoms_around_the_adatom_A": "Pt 0.00 0.00 0.00; Pt -0.91 -2.34 -0.13; Pt 0.84 0.67 -2.28; Pt 2.21 -1.21 -0.77; Pt -0.56 2.52 -0.80; Pt -1.93 0.53 -1.95; Pt 2.16 2.57 -0.89; Pt -3.32 -1.39 -0.78; Pt -0.57 -1.29 -3.48; Pt 0.83 -3.13 -2.02"}}, "clean_surface": {"work_function_eV": {"PBEsol": 5.3, "r²SCAN+rVV10": 5.28, "RPBE": 5.07}, "top_layer's_d_band_centre_from_the_Fermi_level_eV": {"PBEsol": {"Pt": -2.26}}, "largest_Hirshfeld_moment_of_an_atom_muB": {"PBEsol": 0.0, "r²SCAN+rVV10": 0.25, "RPBE": 0.0}}, "free_atom": {"moment_muB": {"PBEsol": 2.0, "r²SCAN+rVV10": 2.0, "RPBE": 2.0}, "has_fractional_occupations_in": ["PBEsol"]}, "notes_on_the_results": {"doubts": ["The clean slab is magnetic in r²SCAN+rVV10 (up to 0.25 μB on an atom), but not in PBEsol and RPBE. That magnetism may be an error of the functional, which its values then carry."]}, "run_times": ["r²SCAN+rVV10 relaxation of a bulk metal in the DFT code (1 atoms): 10 s on 8 vCPUs (AMD EPYC).", "r²SCAN+rVV10 relaxation of a clean slab (84 atoms): 2,891 s on 16 vCPUs (AMD EPYC).", "PBEsol relaxation of a bulk metal in the DFT code (1 atoms): 7 s on 8 vCPUs (AMD EPYC).", "PBEsol relaxation of a clean slab, 2 runs (84 atoms): 88 to 325 s each on 16 vCPUs (AMD EPYC).", "search for sites and paths on the learned potential PET-MAD-S v1.6.0 (85 atoms): 815 s on 8 vCPUs (AMD EPYC).", "PBEsol single points that steer the search in the DFT code, 7 runs (85 atoms): 34 to 163 s each on 16 vCPUs (AMD EPYC).", "search for sites and paths on the learned potential PET-OMAD-S v1.0.0, corrected to the DFT points so far, 6 runs (85 atoms): 70 to 267 s each on 8 vCPUs (AMD EPYC, Intel Xeon).", "PBEsol points that settle a minimum, and its search for lower states, in the DFT code (85 atoms): 323 s on 16 vCPUs (AMD EPYC).", "PBEsol points that settle a saddle, and its search for lower states, in the DFT code, 4 runs (85 atoms): 357 to 402 s each on 16 vCPUs (AMD EPYC).", "PBEsol single point of a clean slab, with the search for lower states, in the DFT code (84 atoms): 344 s on 16 vCPUs (AMD EPYC).", "PBEsol states of a free atom in the DFT code (1 atoms): 16 s on 8 vCPUs (AMD EPYC).", "PBEsol single points for the adatom's vibrations in the DFT code, 3 runs (85 atoms): 168 to 233 s each on 16 vCPUs (AMD EPYC).", "r²SCAN+rVV10 single point of a clean slab, with the search for lower states, in the DFT code (84 atoms): 1,286 s on 16 vCPUs (AMD EPYC).", "r²SCAN+rVV10 states of a free atom in the DFT code (1 atoms): 323 s on 8 vCPUs (AMD EPYC).", "r²SCAN+rVV10 points that settle a minimum, and its search for lower states, in the DFT code (85 atoms): 1,331 s on 16 vCPUs (AMD EPYC).", "r²SCAN+rVV10 points that settle a saddle, and its search for lower states, in the DFT code, 3 runs (85 atoms): 1,692 to 2,171 s each on 16 vCPUs (AMD EPYC).", "RPBE relaxation of a bulk metal in the DFT code (1 atoms): 8 s on 8 vCPUs (AMD EPYC).", "RPBE relaxation of a clean slab, 2 runs (84 atoms): 88 to 364 s each on 16 vCPUs (AMD EPYC).", "RPBE single point of a clean slab, with the search for lower states, in the DFT code (84 atoms): 395 s on 16 vCPUs (AMD EPYC).", "RPBE states of a free atom in the DFT code (1 atoms): 24 s on 8 vCPUs (AMD EPYC).", "RPBE points that settle a minimum, and its search for lower states, in the DFT code (85 atoms): 459 s on 16 vCPUs (AMD EPYC).", "RPBE points that settle a saddle, and its search for lower states, in the DFT code, 3 runs (85 atoms): 451 to 535 s each on 16 vCPUs (AMD EPYC)."]}